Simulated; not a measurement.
{"formula": "C10H9NO3S", "space_group": "P-1", "property": "Bader charges", "method": {"name": "r²SCAN+rVV10, with Bader's analysis of the density", "program": "our DFT code", "known_error": "In our tests on over 100 crystals, our DFT code's and VASP's mean charges of an element differed by 0.01 e in the median, and by about 0.3 e at most, in perchlorates, where our DFT code's match a calculation with all the electrons."}, "notes": ["Sites are numbered by element in the order of the structure's list, and are given only where an element's atoms differ by 0.05 e or more.", "A Bader charge is not an oxidation state: in a salt it's usually smaller, and in an alloy it also counts how the atoms share the space.", "Our own script averages the atoms' charges, and gives any maximum of the density on a bond between two like atoms of a non-metal or metalloid to those atoms.", "The remaining notes are on the crystal's structure and ground state.", "In a crystal of molecules, the gap in r²SCAN+rVV10 was typically 35 to 45% narrower than by G₀W₀ in our tests."], "values": {"mean_charges_e": {"C": 0.14, "H": 0.09, "O": -1.31, "N": -1.41, "S": 3.11}, "charges_of_unlike_sites_e": {"C1": 0.34, "C2": -0.24, "C3": 1.5, "C4": 0.02, "C5": -0.01, "C6": -0.06, "C7": -0.02, "C8": 0.01, "C9": -0.02, "C10": -0.08, "H1": 0.09, "H2": 0.07, "H3": 0.14, "H4": 0.09, "H5": 0.05, "H6": 0.07, "H7": 0.12, "H8": 0.08, "H9": 0.07, "O1": -1.35, "O2": -1.37, "O3": -1.21}, "mean_basin_volumes_Å3": {"C": 10.2, "H": 6.4, "O": 19.1, "N": 11.3, "S": 5.9}}, "structure": {"cell": {"a": 6.839, "b": 7.857, "c": 10.145, "alpha": 104.25, "beta": 93.79, "gamma": 112.57}, "sites": [["C", "2i", 0.0897, 0.2825, 0.1349], ["C", "2i", 0.1893, 0.7694, 0.4074], ["C", "2i", 0.2096, 0.4668, 0.3877], ["C", "2i", 0.211, 0.9541, 0.4706], ["C", "2i", 0.2406, 0.6574, 0.4784], ["C", "2i", 0.2897, 0.3003, 0.0767], ["C", "2i", 0.2833, 0.0251, 0.6131], ["C", "2i", 0.3138, 0.7292, 0.62], ["C", "2i", 0.3322, 0.9136, 0.6864], ["C", "2i", 0.3731, 0.1713, 0.0654], ["H", "2i", 0.0364, 0.7259, 0.942], ["H", "2i", 0.027, 0.1548, 0.1707], ["H", "2i", 0.1761, 0.0421, 0.4138], ["H", "2i", 0.3015, 0.1694, 0.6673], ["H", "2i", 0.2989, 0.0439, 0.0992], ["H", "2i", 0.3651, 0.4282, 0.0438], ["H", "2i", 0.3552, 0.6433, 0.676], ["H", "2i", 0.3885, 0.9739, 0.7969], ["H", "2i", 0.5194, 0.1916, 0.0234], ["O", "2i", 0.1315, 0.409, 0.8074], ["O", "2i", 0.2344, 0.724, 0.1435], ["O", "2i", 0.2436, 0.341, 0.4208], ["N", "2i", 0.1308, 0.4498, 0.2532], ["S", "2i", 0.0939, 0.6409, 0.2321]], "relaxed_in": "r²SCAN+rVV10", "starting_structure": "a measured one from the Crystallography Open Database"}, "ground_state": {"method": "r²SCAN+rVV10", "program": "our DFT code", "energy_above_hull_meV_per_atom": 278, "magnetic_order": "none"}, "notes_on_the_results": {"notes": ["The basins leave out 2% of the cell, where the density is under 0.001 electrons per bohr³.", "The remaining notes are on the crystal's structure and ground state.", "Its volume ends 8% smaller than in the measured structure from which it began. The calculation leaves out thermal and zero-point expansion."]}, "run_times": {"this_property": ["Our DFT code, r²SCAN+rVV10 single point with Bader charges (48 atoms, 96 k-points): 28 s on 16 vCPUs (AMD EPYC)."]}}